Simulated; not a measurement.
{"formula": "Cu2ZnSnTe2Se2", "space_group": "C2", "property": "effective masses", "method": {"name": "r²SCAN+rVV10 without spin–orbit coupling or phonons, as the bare bands' conductivity masses, averaged over each edge's carriers at 300 K", "program": "The DFT code and BoltzTraP2 26.3.1", "known_error": "Our tests don't cover masses that fail their checks, or that are from a gap under 0.1 eV."}, "notes": ["Carrier masses, by BoltzTraP2 on the DFT code's bands in r²SCAN+rVV10 without spin–orbit coupling, whose gap is 0.07 eV. They are averaged over the carriers in all of a band edge's valleys at 300 K, with one relaxation time. The figures in these notes are only a guide, and aren't given as values.", "The remaining notes are on the crystal's structure and ground state.", "r²SCAN+rVV10 puts Cu's and Ag's filled d levels too high, so such a compound's gap is typically 0.6 to 1.1 eV too narrow, and can close."], "caution": "Some of these results are doubtful; see the notes after them.", "values": {"electron_mass_mₑ": null, "hole_mass_mₑ": null}, "structure": {"cell": {"a": 13.128, "b": 5.882, "c": 5.869, "beta": 116.36}, "sites": [["Cu", "4c", 0.25, 0, 0.2766], ["Zn", "2a", 0, 0.5186, 0], ["Sn", "2b", 0, 0.9775, 0.5], ["Te", "4c", 0.1383, 0.2591, 0.8968], ["Se", "4c", 0.1333, 0.7389, 0.3715]], "relaxed_in": "r²SCAN+rVV10", "starting_structure": "a calculated one from the Open Quantum Materials Database"}, "ground_state": {"method": "r²SCAN+rVV10", "program": "dft", "energy_above_hull_meV_per_atom": 36, "magnetic_order": "none"}, "notes_on_the_results": {"notes": ["Electrons, whose edge lies at Γ: 0.12 mₑ at 25° from a, 0.14 along b and 0.19 at 25° from the normal to the ab plane, with a harmonic mean of 0.15. Their density-of-states mass, with all bands and valleys, is 0.13 mₑ. At the edge's own wavevector, the next band lies 1.56 eV higher. Among the states within 0.1 eV of the edge, that vertical distance falls to about 1.47 eV.", "Holes, whose edge lies at Γ: 0.40 mₑ at 18° from a, 0.56 along b and 0.91 at 18° from the normal to the ab plane, with a harmonic mean of 0.56. Their density-of-states mass, with all bands and valleys, is 1.09 mₑ. At the edge's own wavevector, the next band lies 0.05 eV lower. Among the states within 0.1 eV of the edge, that vertical distance falls to zero.", "With a gap under 0.1 eV the masses are unsure, since a slight error in the levels could close it, or change a light mass greatly.", "A check of the slopes at some points suggests that the interpolation makes the holes about 8% too heavy."]}, "run_times": {"this_property": ["r²SCAN+rVV10 single point with band energies, 6 runs (8 atoms, 245 k-points): from 12 s (bands at 72 k-points) to 24 s (bands at 266 k-points) on 16 vCPUs (AMD EPYC), summing to 1.8 min.", "BoltzTraP2, band interpolation and Boltzmann transport (8 atoms, 4 bands, 615 irreducible k-points): 39 s on 4 vCPUs (Intel Xeon).", "Together these used 32 vCPU-minutes."]}}